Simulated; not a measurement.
{"formula": "Bi2(SeO3)2(SeO4)", "space_group": "C2/c", "property": "point defect", "of": {"defect": "Cl on O's site", "site": ["O", "8f", 0.2053, 0.3995, 0.0185]}, "method": {"name": "DD-RSH-CAM supercell at one k-point, with the atoms held where r²SCAN left them after a search in PBEsol, and corrected for its size", "program": "VASP 6.6.1, with our DFT code for the band gap and the permittivities, and pydefect 0.10.1 for the correction", "known_error": "Seventeen donors' levels were 0.19 eV from measured ones on average, but the six deeper than 0.1 eV were 0.4 off and the worst 1.7."}, "notes": ["Charges from +1 to −1 were calculated, in a supercell of 90 atoms whose images lie 9.7 Å apart. There, at one mean-value k-point, away from Γ, VASP relaxed ten defect structures with PBEsol, and then, with r²SCAN, the best at each charge that the defect held. A relaxation stops, often at its first step in the second functional, once it is predicted to gain under 4 meV more in the first or 8 meV in the second, and that gain is counted. One that runs out of steps may have up to 50 meV left. The size correction (after Kumagai and Oba) uses a static permittivity of 12 to 22 by axis. Of three sites it is on the one that is lowest at a charge of +1, by 0.21 and 0.44 eV in PBEsol. Its other charges were started only there, and on another site its levels may differ. Of the five sites that O has, only three were calculated.", "Only the nearest neighbours are listed, so longer bonds may be left out.", "The remaining notes are on the crystal's structure and ground state.", "With spin–orbit coupling a gap in r²SCAN is usually too narrow, so it needn't be nearer the real one than the gap without."], "caution": "Some of these results are doubtful; see the notes after them.", "structure": {"cell": {"a": 15.994, "b": 7.568, "c": 8.089, "beta": 112.99}, "sites": [["Bi", "8f", 0.18, 0.1536, 0.1505], ["Se", "4e", 0, 0.8911, 0.25], ["Se", "8f", 0.1261, 0.4271, 0.4675], ["O", "8f", 0.0196, 0.2282, 0.9318], ["O", "8f", 0.0927, 0.0121, 0.305], ["O", "8f", 0.1294, 0.3747, 0.2654], ["O", "8f", 0.1914, 0.2711, 0.6112], ["O", "8f", 0.2053, 0.3995, 0.0185]], "relaxed_in": "r²SCAN", "starting_structure": "a measured one from the Crystallography Open Database"}, "values": {"host_band_gap_eV": 6.28, "stable_charges": [1, 0, -1], "transition_levels": [{"charges": "+1/0", "above_valence_band_eV": 3.11, "below_conduction_band_eV": 3.17}, {"charges": "0/-1", "above_valence_band_eV": 4.12, "below_conduction_band_eV": 2.16}]}, "ground_state": {"method": "r²SCAN", "program": "our DFT code", "energy_above_hull_meV_per_atom": 0, "magnetic_order": "none"}, "notes_on_the_results": {"notes": ["VASP then ran DD-RSH-CAM on three of the defect's structures and on the perfect cell, with the atoms held. Those are the states that were stable in r²SCAN or might become so, and the hybrid hasn't tested any other charge. The valence-band top is the perfect cell's highest level, moved by r²SCAN's step from its k-point to the true top, and the gap of 6.3 eV is DD-RSH-CAM's by our DFT code. These values leave out spin–orbit coupling, which narrows the ground state's gap by 0.41 eV. DD-RSH-CAM's share of exact exchange falls from 100% at short range to 25% at long range, which is the inverse of the crystal's electronic permittivity, and is half way between at 0.4 Å.", "As the Fermi level rises through the gap, the defect's charge goes from +1 to 0, then −1. (+1/0) lies 3.11 eV above the valence-band top and 3.17 eV below the conduction-band bottom. (0/−1) lies 4.12 eV above the valence-band top and 2.16 eV below the conduction-band bottom.", "Counting from the valence-band top, the study from r²SCAN's energies, in HSE06's gap of 5.0 eV, has (+1/0) at 2.48 eV; (0/−1) at 3.19 eV. That puts (+1/0) 2.51 eV and (0/−1) 1.80 eV below HSE06's conduction-band bottom.", "At a charge of +1, it has 1 Se at 2.46 Å, 2 Bi at 2.75 to 2.90 Å and 2 O at 2.98 Å, where O had 1 Se at 1.76 Å, 2 Bi at 2.26 to 2.71 Å and 2 O at 2.58 to 2.72 Å, and one O atom has moved 0.8 Å off its site. At a charge of 0, with one unpaired electron and 64% of the atoms' spin on one Se, it has 3 Bi at 2.59 to 3.08 Å, 6 O at 2.89 to 3.16 Å and 1 Se at 2.94 Å, where O had 1 Se at 1.76 Å, 3 Bi at 2.26 to 3.22 Å and 6 O at 2.58 to 3.10 Å, and lies 0.3 Å off the site, and one Se atom has moved 1.0 Å away from the defect's site. At a charge of −1, it has 3 Bi at 2.56 to 3.06 Å, 5 O at 2.82 to 3.10 Å and 1 Se at 3.10 Å, where O had 1 Se at 1.76 Å, 3 Bi at 2.26 to 3.22 Å and 5 O at 2.58 to 3.10 Å, and one Se atom has moved 1.2 Å away from the defect's site.", "At a charge of +1, DD-RSH-CAM leaves a force of 1.0 eV/Å, net of any in the perfect cell, on an atom, so that state might gain up to some tenths of an eV by relaxing.", "In the study in r²SCAN, the last electron at a charge of −1 is bound hardly more deeply, if at all, than one that traps itself in the perfect crystal, which gains 1.80 eV with its self-interaction avoided. So it may belong or pass to the host, and that charge may not be stable. In our tests on nine oxides of Zn, Cd or main-group metals, DD-RSH-CAM's gap was always wider than the measured one, by 0.7 eV on average. So this gap may be too wide, and levels may lie nearer one edge or both than is given.", "The remaining notes are on the crystal's structure and ground state.", "The ground state's band edges weren't searched for again with spin–orbit coupling, so its gap with that may be too wide.", "Without spin–orbit coupling, a wide gap in r²SCAN of an oxide of Bi is typically within about 10% of the measured edge of absorption."]}, "run_times": {"this_property": ["Our DFT code, r²SCAN DFPT permittivity and Born charges with their ground state (30 atoms, 3×3×3 k-mesh, 3×3×3 k-mesh for the density and further k-points of its own for the field's response): 26 s on 16 vCPUs (AMD EPYC).", "Our DFT code, RPA@r²SCAN dielectric matrix at one q-point with its ground state (30 atoms, 1 k-point, 1,880 empty bands, 150 eV screening cutoff): 51 s on 16 vCPUs (AMD EPYC).", "Our DFT code, DD-RSH-CAM single point (30 atoms, 16 k-points): 2.0 min on 16 vCPUs (AMD EPYC).", "Our DFT code, DD-RSH-CAM's screened stand-in single point with band energies (30 atoms, 16 k-points, bands at 3 k-points): 3.2 min on 16 vCPUs (AMD EPYC).", "Our DFT code, r²SCAN single point (30 atoms, 3×3×3 k-mesh): 13 s on 4 vCPUs (AMD EPYC 9R45).", "Our DFT code, HSE06 single point with band energies (30 atoms, 16 k-points, bands at 3 k-points): 1.7 min on 16 vCPUs (AMD EPYC).", "Our DFT code, r²SCAN single point with band energies (30 atoms, 48 k-points, bands at 4 k-points): 16 s on 4 vCPUs (AMD EPYC 9R45).", "Our DFT code, r²SCAN DFPT Γ-point phonons, permittivity and Born charges with their ground state (30 atoms, 3×3×3 k-mesh, 3×3×3 k-mesh for the density and further k-points of its own for the field's response): 75 s on 16 vCPUs (AMD EPYC).", "pydefect, finite-size charge corrections, 11 runs: 2 to 3 s each on 4 vCPUs, summing to 25 s.", "Its runs, timed or not, include those on the perfect crystal, and the semilocal search for the defect's structures."]}}